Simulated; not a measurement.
{"formula": "CaGe4O9", "space_group": "C2", "property": "Seebeck coefficient against doping and temperature", "of": {"carriers": "holes"}, "method": {"name": "Boltzmann equation at a constant relaxation time, on HSE06's bands with spin–orbit coupling, as our own script fitted them to its levels and r²SCAN's", "program": "The DFT code and BoltzTraP2 26.3.1"}, "notes": ["BoltzTraP2 interpolated the bands from 188 k-points that symmetry leaves distinct, and misses further points near the edges by about 1 meV.", "Each mass is that of one parabolic band with as many holes and the same conductivity or Seebeck coefficient.", "The values without an axis are for grains of all orientations side by side. In so low a symmetry the axes are the conductivity's principal ones, which are found anew at each doping and temperature.", "While one sign of carrier conducts, the coefficient depends on how the relaxation time changes with energy, and not on its length. The second set of values has scattering in proportion to the density of states, which in doped crystals missed measurements by more, nearly always falling short, and sometimes had the wrong sign.", "Doping only moves the Fermi level in the static crystal's bands, which is crude at 10²¹ per cm³. Phonon drag and polarons are left out, and whether the crystal can be so doped or so heated isn't calculated.", "The remaining notes are on the crystal's structure and ground state.", "The gap in r²SCAN is typically 20 to 30% too narrow, by our tests."], "caution": "Some of these results are doubtful; see the notes after them.", "values": {"net_doping_per_cm3": [1e+18, 1e+19, 1e+20, 1e+21], "seebeck_coefficient_microvolt_per_K": {"300 K": [802, 604, 405, 207], "600 K": [847, 649, 450, 251], "900 K": [877, 679, 481, 282]}, "seebeck_coefficient_with_scattering_by_density_of_states_microvolt_per_K": {"300 K": [760, 562, 365, 181], "600 K": [856, 657, 459, 265], "900 K": [891, 692, 494, 296]}, "seebeck_coefficient_by_axis_microvolt_per_K": {"best conducting": {"300 K": [797, 599, 400, 202], "600 K": [837, 639, 440, 240], "900 K": [864, 666, 467, 268]}, "second": {"300 K": [830, 632, 434, 236], "600 K": [889, 690, 492, 294], "900 K": [916, 718, 519, 320]}, "third": {"300 K": [816, 617, 419, 220], "600 K": [872, 674, 476, 278], "900 K": [908, 710, 512, 314]}}, "conductivity_over_relaxation_time_1e18_per_ohm_m_s": {"300 K": [0.0044, 0.044, 0.44, 4.0], "600 K": [0.0027, 0.027, 0.27, 2.5], "900 K": [0.002, 0.02, 0.2, 2.0]}, "conductivity_over_relaxation_time_by_axis_1e18_per_ohm_m_s": {"best conducting": {"300 K": [0.011, 0.11, 1.1, 9.8], "600 K": [0.0061, 0.061, 0.61, 5.7], "900 K": [0.0044, 0.044, 0.44, 4.2]}, "second": {"300 K": [0.0013, 0.013, 0.13, 1.2], "600 K": [0.0011, 0.011, 0.11, 1.0], "900 K": [0.00097, 0.0097, 0.097, 0.96]}, "third": {"300 K": [0.0012, 0.012, 0.12, 1.1], "600 K": [0.00083, 0.0083, 0.082, 0.79], "900 K": [0.00072, 0.0072, 0.072, 0.7]}}, "fermi_level_below_the_valence_band_top_eV": {"300 K": [-0.19, -0.13, -0.07, -0.01], "600 K": [-0.43, -0.31, -0.19, -0.07], "900 K": [-0.68, -0.5, -0.33, -0.14]}, "conductivity_mass_in_electron_masses": {"300 K": [6.3, 6.3, 6.4, 7.0], "600 K": [11, 11, 11, 11], "900 K": [14, 14, 14, 14]}, "seebeck_mass_in_electron_masses": {"300 K": [11, 11, 11, 10], "600 K": [7.7, 7.7, 7.7, 7.4], "900 K": [6.5, 6.5, 6.5, 6.3]}, "highest_power_factor_over_relaxation_time_1e10_W_per_m_K2_s": {"300 K": 17, "600 K": 16, "900 K": 16}, "doping_at_that_power_factor_per_cm3": {"300 K": 1e+21, "600 K": 1e+21, "900 K": 1e+21}, "seebeck_coefficient_at_that_power_factor_microvolt_per_K": {"300 K": 207, "600 K": 251, "900 K": 282}, "gap_of_these_bands_eV": 5.17}, "structure": {"cell": {"a": 7.208, "b": 11.119, "c": 4.715, "beta": 116.13}, "sites": [["Ca", "2a", 0, 0, 0], ["Ge", "2a", 0, 0.6865, 0], ["Ge", "2b", 0, 0.5105, 0.5], ["Ge", "4c", 0.2249, 0.286, 0.3173], ["O", "2a", 0, 0.2295, 0], ["O", "4c", 0.1051, 0.8168, 0.8467], ["O", "4c", 0.1441, 0.5718, 0.8755], ["O", "4c", 0.2017, 0.4211, 0.4918], ["O", "4c", 0.2218, 0.6731, 0.4023]], "relaxed_in": "r²SCAN", "starting_structure": "a calculated one from the Open Quantum Materials Database"}, "ground_state": {"method": "r²SCAN", "program": "dft", "energy_above_hull_meV_per_atom": 27, "magnetic_order": "none"}, "notes_on_the_results": {"notes": ["The holes are so heavy that they may hop rather than move in bands, which the calculation assumes.", "The bands are r²SCAN's, corrected by a fit to HSE06's own levels at 41 k-points. Near the edges the fit misses a point that is left out of it by about 4 meV, on average.", "The bands have a gap of 5.17 eV, against a gap of 4.00 eV in r²SCAN with spin–orbit coupling.", "Within 0.3 eV of their top, the valence bands have maxima at Γ (one valley), at a point near k = (0.44, 0, 0.32) (2 valleys, 0.01 eV lower), at the zone-boundary point k = (0.5, 0.5, 0) (one valley, with one spin, 0.08 eV lower), at the zone-boundary point k = (0.5, 0.5, 0) (2 valleys, with one spin, 0.08 eV lower) and further off at other points. Here k is in the reciprocal axes of the conventional cell. Valleys with a barrier of under 15 meV between them count as one. Where the coupling parts the spins, a valley that is named for a point may lie beside it.", "The highest power factor is sought among the dopings of 10¹⁷ to 10²¹ per cm³ that give the coefficient the carriers' own sign, and leave the Fermi level within 0.5 eV of the gap. At 300, 600 and 900 K it is still rising at one of those limits."], "on_the_method": {"known_error": "In our only tests with gaps over 1 eV in r²SCAN, on three oxides and TiCoSb, whose gaps reach 2.2 eV, it fell short of all 14 measured coefficients, typically by a third."}}, "run_times": {"this_property": ["r²SCAN+SOC single point with band energies, 5 runs (14 atoms, 60 k-points): from 17 s (bands at 11 k-points) to 52 s (bands at 110 k-points) on 16 vCPUs (AMD EPYC), summing to 2.6 min.", "Gaussian-process model of a hybrid's correction to the bands, 3 runs: 1 to 2 s each on 4 vCPUs (Intel Xeon), summing to 5 s.", "HSE06+SOC single point with band energies, 2 runs (14 atoms, 24 k-points, light settings): 2.6 min (bands at 12 k-points) and 3.7 min (bands at 18 k-points) on 16 vCPUs (AMD EPYC).", "BoltzTraP2, band interpolation and Boltzmann transport (14 atoms, 20 bands, 188 irreducible k-points): 12 s on 4 vCPUs (Intel Xeon).", "BoltzTraP2, band interpolation and search for valleys (14 atoms, 20 bands, 188 irreducible k-points): 5 s on 4 vCPUs (Intel Xeon).", "Together these used 2.4 vCPU-hours."]}}